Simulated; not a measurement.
{"formula": "Rb3LiMn2Cl9", "space_group": "P-3m1", "property": "relaxed structure and formation energy", "method": {"name": "r²SCAN+U+rVV10 (U = 1.7 eV on Mn)", "program": "dft", "known_error": "On oxides and halides with a U in our tests, it missed measured formation enthalpies by 0.03 eV per atom and volumes by 2% on average. Its competing phases and elements may have used any of our builds. Put on one zero, their energies agreed within 0.13 meV per atom in nine of ten, but about one magnetic run in fifty ended in another state."}, "notes": ["A learned potential took the relaxation's first steps, and DFT finished it. No distortion of lower symmetry was looked for, except any that an order of spins or orbitals brings, so the crystal may be unstable against one.", "The hull is built from a list of measured and predicted phases of these elements, in the same method. Most of those were relaxed by a learned potential and then loosely by DFT, which in a few left the potential's cell as it was.", "The energies of the metals with a U, and of O₂, F₂ and Cl₂, each have a shift that is fitted to measured formation enthalpies.", "The states at the Fermi level are averaged over about 0.1 eV.", "A label such as Rb1 counts that element's sites, in the structure's order.", "The formation energy is relative to bcc Rb, bcc Li, Mn's fitted energy and Cl₂'s fitted energy.", "Our list of phases has no other structure of this formula, so none was compared.", "r²SCAN+U+rVV10 can choose the wrong magnetic order, or give one to a crystal that really has none."], "caution": "Some of these results are doubtful; see the notes after them.", "values": {"formation_energy_eV_per_atom": -1.895, "energy_above_hull_meV_per_atom": 2, "band_gap_eV": 0.0, "states_at_fermi_level_per_eV_per_atom": 0.14, "unenhanced_sommerfeld_coefficient_mJ_per_K2_per_mol_of_atoms": 0.32, "density_g_per_cm3": 3.15, "volume_Å3_per_atom": 24.3, "magnetic_order": "ferromagnetic", "kind_of_order_is_decided_in_this_method": true, "net_moment_μB_per_formula_unit": 9.0, "dimensions_of_bonding": 3, "is_polar": false, "nearest_neighbours_Å": {"Mn–Cl": 2.4, "Li–Cl": 2.52, "Rb–Cl": 3.47}, "neighbours": {"Rb1": "12 Cl (6 at 3.47 and 6 at 3.50 Å) [RbCl₁₂ cuboctahedron]", "Rb2": "12 Cl (3 at 3.48, 6 at 3.50 and 3 at 3.57 Å) [RbCl₁₂ cuboctahedron]", "Li": "6 Cl at 2.52 Å [LiCl₆ octahedron]", "Mn": "6 Cl (3 at 2.40 and 3 at 2.51 Å) [MnCl₆ octahedron]", "Cl1": "2 Mn at 2.51 Å (180° apart) and 4 Rb (2 at 3.50 and 2 at 3.57 Å)", "Cl2": "1 Mn at 2.40 Å, 1 Li at 2.52 Å and 4 Rb (1 at 3.47, 1 at 3.48 and 2 at 3.50 Å)"}, "lowest_mixture_of_other_formulas": [{"formula": "Rb3Mn2Cl7", "space_group": "I4/mmm", "share_of_atoms": 0.4, "formation_energy_eV_per_atom": -1.992, "structure_is_from": "the Materials Project"}, {"formula": "Rb4Mn3Cl12", "space_group": "Cmmm", "share_of_atoms": 0.317, "formation_energy_eV_per_atom": -1.812, "structure_is_from": "our own calculations"}, {"formula": "Rb2MnCl6", "space_group": "Fm-3m", "share_of_atoms": 0.15, "formation_energy_eV_per_atom": -1.671, "structure_is_from": "the Materials Project"}, {"formula": "LiCl", "space_group": "Fm-3m", "share_of_atoms": 0.133, "formation_energy_eV_per_atom": -2.07, "structure_is_from": "the Materials Project"}], "energy_above_that_mixture_meV_per_atom": 2}, "structure": {"cell": {"a": 6.993, "c": 8.607}, "sites": [["Rb", "1a", 0, 0, 0], ["Rb", "2d", "1/3", "2/3", 0.3428], ["Li", "1b", 0, 0, 0.5], ["Mn", "2d", "1/3", "2/3", 0.8265], ["Cl", "3e", 0.5, 0, 0], ["Cl", "6i", 0.1679, 0.8321, 0.6733]], "relaxed_in": "r²SCAN+U+rVV10 (U = 1.7 eV on Mn)", "before_relaxation": {"source": "a calculated one from the Alexandria database", "space_group": "P-3m1", "cell": {"a": 7.097, "c": 8.742}, "sites": [["Rb", "1a", 0, 0, 0], ["Rb", "2d", "1/3", "2/3", 0.3408], ["Li", "1b", 0, 0, 0.5], ["Mn", "2d", "1/3", "2/3", 0.8275], ["Cl", "3e", 0.5, 0, 0], ["Cl", "6i", 0.1705, 0.8295, 0.6765]]}}, "notes_on_the_results": {"notes": ["Through its 6 Cl, Li shares corners with 6 Mn. Through its 6 Cl, Mn shares corners with 3 Li and 3 Mn (Mn–Cl–Mn 180°). That count leaves out Rb.", "Occupations of the d shells' natural orbitals, out of 1 for each spin, with U = 1.7 eV on Mn: Mn, majority 1.00 × 3, 0.91 × 2 and minority 0.13 × 2, 0.04 × 3.", "The electrons with a U may settle in several states, and this is the lowest that a search found in this cell.", "Its Fermi level lies about 0.3 eV below a gap of about 3.1 eV, with 1 hole between them for every 15 atoms.", "The crystal comes out as a metal with its U, which suits insulators: a U favours moments, and an order of charges or orbitals that would open a gap can be missed."]}, "run_times": {"relaxation_and_ground_state": ["The learned potential PET-OMat, first guess at the structure, which DFT may not use (15 atoms): 9 s on 4 vCPUs (Intel Xeon).", "r²SCAN+U+rVV10 single point, 4 runs (15 atoms, spin-polarised): from 6 s (18 k-points, light settings) to 16 s (36 k-points) on 4 vCPUs, summing to 36 s.", "r²SCAN+U+rVV10 single point, 13 runs (spin-polarised): from 8 s (15 atoms, 100 k-points, light settings) to 76 s (60 atoms, 48 k-points, light settings) on 16 vCPUs, summing to 5.5 min.", "r²SCAN+U+rVV10 search for the lowest filling of the orbitals, 2 runs (15 atoms, 9 k-points, spin-polarised, light settings): 9 to 11 s each on 4 vCPUs (AMD EPYC).", "r²SCAN+U+rVV10 relaxation (15 atoms, 135 k-points, spin-polarised, 5 steps): 18 s on 16 vCPUs (Intel Xeon).", "r²SCAN+U+rVV10 single point with band energies, 2 runs (15 atoms, 288 k-points, spin-polarised): 17 s (bands at 9 k-points) and 62 s (bands at 104 k-points) on 16 vCPUs (Intel Xeon).", "Together these used 2.0 vCPU-hours."]}}